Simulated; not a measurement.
{"formula": "CoGaGe2", "space_group": "Cmcm", "property": "relaxed structure and formation energy", "method": {"name": "r²SCAN", "program": "dft", "known_error": "On alloys and other crystals with few anions or none in our tests, it missed measured formation enthalpies by 0.05 eV per atom and volumes by 1.5% on average. Its competing phases and elements may have used one too. Put on one zero, their energies agreed within 0.13 meV per atom in nine of ten, but about one magnetic run in fifty ended in another state."}, "notes": ["A learned potential took the relaxation's first steps, and DFT finished it. No distortion of lower symmetry was looked for, except any that an order of spins or orbitals brings, so the crystal may be unstable against one.", "The hull is built from a list of measured and predicted phases of these elements, in the same method. Most of those were relaxed by a learned potential and then loosely by DFT, which in a few left the potential's cell as it was.", "In our tests the cohesive energies of 22 transition metals missed by 0.4 eV per atom on average, and a compound carries its elements' errors in proportion.", "The states at the Fermi level are averaged over about 0.1 eV.", "The formation energy is relative to ferromagnetic fcc Co (lower in r²SCAN than its usual form), α-Ga and diamond Ge.", "Our list of phases has no other structure of this formula, so none was compared.", "r²SCAN puts the magnetic metals Cr, Fe and Co too low in energy beside many of their compounds, so one that has been made can seem unstable, most of all where that element is among its competing phases. In our tests, the formation energies of CoSb, Co₂P, Zr₂Co, HfCo₂, FeGe, FeSi and Cr₃Si lay about 0.1 to 0.2 eV per atom above measured ones, but those of Pt's alloys with Cr or Fe (CrPt₃, FePt, FePt₃ and Fe₃Pt) lay about as far below."], "structure": {"cell": {"a": 3.685, "b": 8.49, "c": 7.601}, "sites": [["Co", "4c", 0, 0.2139, 0.25], ["Ga", "4c", 0, 0.9273, 0.25], ["Ge", "8f", 0, 0.3566, 0.5462]], "relaxed_in": "r²SCAN", "before_relaxation": {"source": "a calculated one from the Alexandria database", "space_group": "Cmcm", "cell": {"a": 3.723, "b": 8.641, "c": 7.661}, "sites": [["Co", "4c", 0, 0.2152, 0.25], ["Ga", "4c", 0, 0.929, 0.25], ["Ge", "8f", 0, 0.3566, 0.5461]]}}, "values": {"formation_energy_eV_per_atom": 0.065, "energy_above_hull_meV_per_atom": 167, "cohesive_energy_eV_per_atom": 3.77, "band_gap_eV": 0.0, "states_at_fermi_level_per_eV_per_atom": 0.32, "unenhanced_sommerfeld_coefficient_mJ_per_K2_per_mol_of_atoms": 0.76, "density_g_per_cm3": 7.65, "volume_Å3_per_atom": 14.87, "magnetic_order": "none", "dimensions_of_bonding": 3, "is_polar": false, "nearest_neighbours_Å": {"Co–Ga": 2.43, "Co–Ge": 2.48}, "neighbours": {"Co": "3 Ga (1 at 2.43 and 2 at 2.58 Å) and 6 Ge (4 at 2.48 and 2 at 2.56 Å)", "Ga": "3 Co (1 at 2.43 and 2 at 2.58 Å) and 10 Ge (2 at 2.87, 4 at 2.97 and 4 at 3.03 Å)", "Ge": "3 Co (2 at 2.48 and 1 at 2.56 Å), 3 Ge (1 at 2.53 and 2 at 2.68 Å) and 5 Ga (1 at 2.87, 2 at 2.97 and 2 at 3.03 Å)"}, "shortest_distances_of_other_pairs_Å": {"Co–Co": 3.69, "Ga–Ga": 3.69}, "lowest_mixture_of_other_formulas": [{"formula": "CoGa2", "space_group": "P4/mmm", "share_of_atoms": 0.375, "formation_energy_eV_per_atom": -0.204, "structure_is_by_analogy": true}, {"formula": "Ge", "share_of_atoms": 0.375}, {"formula": "CoGe", "space_group": "Pnma", "share_of_atoms": 0.25, "formation_energy_eV_per_atom": -0.104, "structure_is_by_analogy": true}], "energy_above_that_mixture_meV_per_atom": 167}, "notes_on_the_results": {"notes": ["No lower state came from starting with parallel or opposed spins. The first, coarse run had moments, which died in the relaxation."]}, "run_times": {"relaxation_and_ground_state": ["The learned potential PET-OMat, first guess at the structure, which DFT may not use (8 atoms): 6 s on 4 vCPUs (AMD EPYC).", "r²SCAN single point, 12 runs: from 7 s (8 atoms, 384 k-points, light settings) to 2.2 min (16 atoms, 192 k-points, spin-polarised, light settings) on 4 vCPUs, summing to 5.7 min.", "r²SCAN relaxation, 2 runs (8 atoms, 400 k-points, spin-polarised, 7 steps): 34 to 43 s each on 4 vCPUs (Intel Xeon 6975P-C).", "r²SCAN single point with band energies (8 atoms, 432 k-points, bands at 333 k-points): 28 s on 4 vCPUs (Intel Xeon 6975P-C).", "Together these used 30 vCPU-minutes."]}}